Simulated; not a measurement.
{"material": "amorphous Al₀.₅In₀.₅O₁.₂₉N₀.₁₄ on GaN", "family": "amorphous insulators on GaN and silicon carbide", "design": {"channel": "GaN", "host": "Al", "guest": "In", "share": 0.5, "nitrogen": 0.1}, "what": "one periodic stack of amorphous Al₀.₅In₀.₅O₁.₂₉N₀.₁₄ and GaN(0001), with two interfaces", "formula": "Al26Ga120In26H18N128O75", "method": "Quenched from the melt with the learned potential PET-MAD, and partly relaxed in r²SCAN with the channel's inner planes held. The barriers use this stack's line-up, HSE06 edges for the channel, and dielectric-dependent PBE0 edges for the vibrating glass. The channel is two mirrored halves, whose backs are capped with hydrogen and face each other across a gap.", "check_against_measurements": {"summary": "Barriers for holes were compared with 18 photoemission values from three groups, mostly of simple oxides on GaN. A change of insulator within one group's values was 0.63 eV off, against 1.03 eV for predicting no change, but among the metal oxides alone it was hardly better than predicting no change. Barriers for electrons failed the same check (1.6 eV off, no better than no change), and oxynitrides, the interface's own dipole and the other properties are unchecked.", "properties": {"barrier for holes": {"bar": "missed, with an error in a change of 0.63 eV, where 0.5 was allowed and predicting no change gives 1.03", "least_change_taken_as_resolved": "0.65 eV"}}, "failed": {"barrier for electrons": "an error in a change of 1.63 eV, against a bar of 0.50 and 1.60 for predicting no change"}}, "caveats": ["By our own rule, a cell is partly crystallised if its cations' strongest Bragg peak is over half a perfect crystal's. Glassy ones have 0.15 to 0.4 of it, and some lie between.", "The hybrid's gaps of these glasses can miss those of real films by about 2 eV either way. Silica's is 9.9 eV against a measured 8.9 (Afanas'ev and Stesmans, 2000), and MgO's barriers on GaN are 2.3 eV for holes and 0.1 for electrons, against a measured 1.2 and 2.8 (Supardan and colleagues, 2019)."], "caution": "Some of these results are doubtful; see the notes after them.", "against_photoemission": "This very pair wasn't compared. In the check's Al₂O₃ on GaN, the insulator's conduction edge over the channel's valence edge is 0.13 eV above the median of 3 series of measurements (whose values span 0.8 eV), and the barrier for holes is within 0.1 eV of the median of 2 series of measurements (whose values span 0.8 eV). In the check's Al₀.₆₄Ti₀.₃₆O₁.₆₈ on GaN, the insulator's conduction edge over the channel's valence edge is 1.55 eV above one group's measured value, and the barrier for holes is 0.66 eV above one group's measured value. Nitrogen moves the valence edge, and this design may miss by another amount.", "quench_ps": 13.8, "partly_crystallised": false, "strongest_bragg_peak_of_the_cations": 0.166, "barriers_ev": {"electrons": -0.29, "holes": 0.552}, "r2scan_gap_at_one_k_point_ev": 1.993, "largest_force_left_ev_angstrom": 0.073, "structure_from_learned_potential": {"lattice_angstrom": [[9.567, 5.524, 0.0], [-9.567, 5.524, 0.0], [0.0, 0.0, 46.88]], "sites_fractional": [["Ga", 0.0018, 0.5044, 0.5954], ["Ga", 0.1657, 0.8379, 0.5973], ["Ga", 0.0013, 0.0027, 0.5953], ["Ga", 0.1673, 0.3329, 0.598], ["Ga", 0.3333, 0.6716, 0.5989], ["Ga", 0.3318, 0.1677, 0.6012], ["Ga", 0.4972, 0.4973, 0.5994], ["Ga", 0.6668, 0.8291, 0.5975], ["Ga", 0.5022, 0.0029, 0.5981], ["Ga", 0.6664, 0.3326, 0.6009], ["Ga", 0.8321, 0.666, 0.5985], ["Ga", 0.8318, 0.1696, 0.5973], ["N", 0.1695, 0.6731, 0.5837], ["N", 0.3337, 0.0025, 0.5853], ["N", 0.1696, 0.169, 0.5839], ["N", 0.3342, 0.5045, 0.5853], ["N", 0.5021, 0.8344, 0.5852], ["N", 0.4996, 0.3313, 0.5861], ["N", 0.6649, 0.6619, 0.5848], ["N", 0.8314, 0.0015, 0.5846], ["N", 0.6663, 0.1691, 0.5844], ["N", 0.8301, 0.4986, 0.5849], ["N", 0.9961, 0.832, 0.5838], ["N", 0.0002, 0.3348, 0.5846], ["Ga", 0.1679, 0.6682, 0.5426], ["Ga", 0.3335, 0.0011, 0.5435], ["Ga", 0.1684, 0.1677, 0.5428], ["Ga", 0.3341, 0.501, 0.5436], ["Ga", 0.5001, 0.8334, 0.5433], ["Ga", 0.4999, 0.3326, 0.5442], ["Ga", 0.6663, 0.6654, 0.5431], ["Ga", 0.8327, 0.0002, 0.5428], ["Ga", 0.6665, 0.1675, 0.5431], ["Ga", 0.8317, 0.4992, 0.5432], ["Ga", 0.9992, 0.8324, 0.5425], ["Ga", 0.0004, 0.3332, 0.5428], ["N", 0.0, 0.5, 0.5294], ["N", 0.1667, 0.8333, 0.5294], ["N", 0.0, 0.0, 0.5294], ["N", 0.1667, 0.3333, 0.5294], ["N", 0.3333, 0.6667, 0.5294], ["N", 0.3333, 0.1667, 0.5294], ["N", 0.5, 0.5, 0.5294], ["N", 0.6667, 0.8333, 0.5294], ["N", 0.5, 0.0, 0.5294], ["N", 0.6667, 0.3333, 0.5294], ["N", 0.8333, 0.6667, 0.5294], ["N", 0.8333, 0.1667, 0.5294], ["Ga", 0.0, 0.5, 0.4877], ["Ga", 0.1667, 0.8333, 0.4877], ["Ga", 0.0, 0.0, 0.4877], ["Ga", 0.1667, 0.3333, 0.4877], ["Ga", 0.3333, 0.6667, 0.4877], ["Ga", 0.3333, 0.1667, 0.4877], ["Ga", 0.5, 0.5, 0.4877], ["Ga", 0.6667, 0.8333, 0.4877], ["Ga", 0.5, 0.0, 0.4877], ["Ga", 0.6667, 0.3333, 0.4877], ["Ga", 0.8333, 0.6667, 0.4877], ["Ga", 0.8333, 0.1667, 0.4877], ["N", 0.1667, 0.6667, 0.474], ["N", 0.3333, 1.0, 0.474], ["N", 0.1667, 0.1667, 0.474], ["N", 0.3333, 0.5, 0.474], ["N", 0.5, 0.8333, 0.474], ["N", 0.5, 0.3333, 0.474], ["N", 0.6667, 0.6667, 0.474], ["N", 0.8333, 1.0, 0.474], ["N", 0.6667, 0.1667, 0.474], ["N", 0.8333, 0.5, 0.474], ["N", 0.0, 0.8333, 0.474], ["N", 1.0, 0.3333, 0.474], ["Ga", 0.1667, 0.6667, 0.4323], ["Ga", 0.3333, 1.0, 0.4323], ["Ga", 0.1667, 0.1667, 0.4323], ["Ga", 0.3333, 0.5, 0.4323], ["Ga", 0.5, 0.8333, 0.4323], ["Ga", 0.5, 0.3333, 0.4323], ["Ga", 0.6667, 0.6667, 0.4323], ["Ga", 0.8333, 1.0, 0.4323], ["Ga", 0.6667, 0.1667, 0.4323], ["Ga", 0.8333, 0.5, 0.4323], ["Ga", 0.0, 0.8333, 0.4323], ["Ga", 1.0, 0.3333, 0.4323], ["N", 0.0, 0.5, 0.4186], ["N", 0.1667, 0.8333, 0.4186], ["N", 0.0, 0.0, 0.4186], ["N", 0.1667, 0.3333, 0.4186], ["N", 0.3333, 0.6667, 0.4186], ["N", 0.3333, 0.1667, 0.4186], ["N", 0.5, 0.5, 0.4186], ["N", 0.6667, 0.8333, 0.4186], ["N", 0.5, 0.0, 0.4186], ["N", 0.6667, 0.3333, 0.4186], ["N", 0.8333, 0.6667, 0.4186], ["N", 0.8333, 0.1667, 0.4186], ["Ga", 0.0, 0.5, 0.3769], ["Ga", 0.1667, 0.8333, 0.3769], ["Ga", 0.0, 0.0, 0.3769], ["Ga", 0.1667, 0.3333, 0.3769], ["Ga", 0.3333, 0.6667, 0.3769], ["Ga", 0.3333, 0.1667, 0.3769], ["Ga", 0.5, 0.5, 0.3769], ["Ga", 0.6667, 0.8333, 0.3769], ["Ga", 0.5, 0.0, 0.3769], ["Ga", 0.6667, 0.3333, 0.3769], ["Ga", 0.8333, 0.6667, 0.3769], ["Ga", 0.8333, 0.1667, 0.3769], ["N", 0.1667, 0.6667, 0.3632], ["N", 0.3333, 1.0, 0.3632], ["N", 0.1667, 0.1667, 0.3632], ["N", 0.3333, 0.5, 0.3632], ["N", 0.5, 0.8333, 0.3632], ["N", 0.5, 0.3333, 0.3632], ["N", 0.6667, 0.6667, 0.3632], ["N", 0.8333, 1.0, 0.3632], ["N", 0.6667, 0.1667, 0.3632], ["N", 0.8333, 0.5, 0.3632], ["N", 0.0, 0.8333, 0.3632], ["N", 1.0, 0.3333, 0.3632], ["H", 0.3333, 1.0, 0.3415], ["H", 0.1667, 0.1667, 0.3415], ["H", 0.3333, 0.5, 0.3415], ["H", 0.5, 0.8333, 0.3415], ["H", 0.6667, 0.6667, 0.3415], ["H", 0.6667, 0.1667, 0.3415], ["H", 0.8333, 0.5, 0.3415], ["H", 0.0, 0.8333, 0.3415], ["H", 1.0, 0.3333, 0.3415], ["Ga", 0.0014, 0.5028, 0.0027], ["Ga", 0.1675, 0.8336, 0.9979], ["Ga", 0.0012, 0.0037, 0.9962], ["Ga", 0.1678, 0.332, 0.001], ["Ga", 0.3304, 0.6635, 0.0004], ["Ga", 0.3381, 0.1665, 0.9981], ["Ga", 0.5012, 0.4996, 0.0026], ["Ga", 0.6666, 0.8338, 0.0014], ["Ga", 0.503, 0.9996, 0.9992], ["Ga", 0.6702, 0.3374, 0.0011], ["Ga", 0.8334, 0.6663, 1.0], ["Ga", 0.8351, 0.171, 0.9969], ["N", 0.1675, 0.6701, 0.0141], ["N", 0.3345, 0.9979, 0.0125], ["N", 0.1698, 0.1649, 0.0127], ["N", 0.3328, 0.4987, 0.0143], ["N", 0.4976, 0.8311, 0.014], ["N", 0.5009, 0.331, 0.0141], ["N", 0.6679, 0.6675, 0.0148], ["N", 0.8358, 0.0053, 0.0124], ["N", 0.6692, 0.1684, 0.0128], ["N", 0.8353, 0.503, 0.0151], ["N", 0.0015, 0.8365, 0.0117], ["N", 0.0009, 0.3338, 0.0137], ["Ga", 0.1673, 0.6681, 0.0555], ["Ga", 0.3334, 0.9995, 0.0545], ["Ga", 0.167, 0.1654, 0.0546], ["Ga", 0.333, 0.4999, 0.0558], ["Ga", 0.4997, 0.8332, 0.0553], ["Ga", 0.4996, 0.3319, 0.0555], ["Ga", 0.6673, 0.6671, 0.0558], ["Ga", 0.8348, 0.0016, 0.0544], ["Ga", 0.6675, 0.1666, 0.0548], ["Ga", 0.8334, 0.5008, 0.056], ["Ga", 0.0007, 0.8344, 0.0541], ["Ga", 0.9996, 0.3325, 0.0553], ["N", 0.0, 0.5, 0.0691], ["N", 0.1667, 0.8333, 0.0691], ["N", 0.0, 0.0, 0.0691], ["N", 0.1667, 0.3333, 0.0691], ["N", 0.3333, 0.6667, 0.0691], ["N", 0.3333, 0.1667, 0.0691], ["N", 0.5, 0.5, 0.0691], ["N", 0.6667, 0.8333, 0.0691], ["N", 0.5, 0.0, 0.0691], ["N", 0.6667, 0.3333, 0.0691], ["N", 0.8333, 0.6667, 0.0691], ["N", 0.8333, 0.1667, 0.0691], ["Ga", 0.0, 0.5, 0.1108], ["Ga", 0.1667, 0.8333, 0.1108], ["Ga", 0.0, 0.0, 0.1108], ["Ga", 0.1667, 0.3333, 0.1108], ["Ga", 0.3333, 0.6667, 0.1108], ["Ga", 0.3333, 0.1667, 0.1108], ["Ga", 0.5, 0.5, 0.1108], ["Ga", 0.6667, 0.8333, 0.1108], ["Ga", 0.5, 0.0, 0.1108], ["Ga", 0.6667, 0.3333, 0.1108], ["Ga", 0.8333, 0.6667, 0.1108], ["Ga", 0.8333, 0.1667, 0.1108], ["N", 0.1667, 0.6667, 0.1245], ["N", 0.3333, 1.0, 0.1245], ["N", 0.1667, 0.1667, 0.1245], ["N", 0.3333, 0.5, 0.1245], ["N", 0.5, 0.8333, 0.1245], ["N", 0.5, 0.3333, 0.1245], ["N", 0.6667, 0.6667, 0.1245], ["N", 0.8333, 1.0, 0.1245], ["N", 0.6667, 0.1667, 0.1245], ["N", 0.8333, 0.5, 0.1245], ["N", 0.0, 0.8333, 0.1245], ["N", 1.0, 0.3333, 0.1245], ["Ga", 0.1667, 0.6667, 0.1662], ["Ga", 0.3333, 1.0, 0.1662], ["Ga", 0.1667, 0.1667, 0.1662], ["Ga", 0.3333, 0.5, 0.1662], ["Ga", 0.5, 0.8333, 0.1662], ["Ga", 0.5, 0.3333, 0.1662], ["Ga", 0.6667, 0.6667, 0.1662], ["Ga", 0.8333, 1.0, 0.1662], ["Ga", 0.6667, 0.1667, 0.1662], ["Ga", 0.8333, 0.5, 0.1662], ["Ga", 0.0, 0.8333, 0.1662], ["Ga", 1.0, 0.3333, 0.1662], ["N", 0.0, 0.5, 0.1799], ["N", 0.1667, 0.8333, 0.1799], ["N", 0.0, 0.0, 0.1799], ["N", 0.1667, 0.3333, 0.1799], ["N", 0.3333, 0.6667, 0.1799], ["N", 0.3333, 0.1667, 0.1799], ["N", 0.5, 0.5, 0.1799], ["N", 0.6667, 0.8333, 0.1799], ["N", 0.5, 0.0, 0.1799], ["N", 0.6667, 0.3333, 0.1799], ["N", 0.8333, 0.6667, 0.1799], ["N", 0.8333, 0.1667, 0.1799], ["Ga", 0.0, 0.5, 0.2216], ["Ga", 0.1667, 0.8333, 0.2216], ["Ga", 0.0, 0.0, 0.2216], ["Ga", 0.1667, 0.3333, 0.2216], ["Ga", 0.3333, 0.6667, 0.2216], ["Ga", 0.3333, 0.1667, 0.2216], ["Ga", 0.5, 0.5, 0.2216], ["Ga", 0.6667, 0.8333, 0.2216], ["Ga", 0.5, 0.0, 0.2216], ["Ga", 0.6667, 0.3333, 0.2216], ["Ga", 0.8333, 0.6667, 0.2216], ["Ga", 0.8333, 0.1667, 0.2216], ["N", 0.1667, 0.6667, 0.2353], ["N", 0.3333, 1.0, 0.2353], ["N", 0.1667, 0.1667, 0.2353], ["N", 0.3333, 0.5, 0.2353], ["N", 0.5, 0.8333, 0.2353], ["N", 0.5, 0.3333, 0.2353], ["N", 0.6667, 0.6667, 0.2353], ["N", 0.8333, 1.0, 0.2353], ["N", 0.6667, 0.1667, 0.2353], ["N", 0.8333, 0.5, 0.2353], ["N", 0.0, 0.8333, 0.2353], ["N", 1.0, 0.3333, 0.2353], ["H", 0.3333, 1.0, 0.257], ["H", 0.1667, 0.1667, 0.257], ["H", 0.3333, 0.5, 0.257], ["H", 0.5, 0.8333, 0.257], ["H", 0.6667, 0.6667, 0.257], ["H", 0.6667, 0.1667, 0.257], ["H", 0.8333, 0.5, 0.257], ["H", 0.0, 0.8333, 0.257], ["H", 1.0, 0.3333, 0.257], ["In", 0.2448, 0.7143, 0.7612], ["In", 0.8374, 0.0, 0.6542], ["Al", 0.755, 0.2827, 0.834], ["O", 0.357, 0.3755, 0.7455], ["N", 0.6308, 0.6175, 0.7049], ["O", 0.435, 0.8912, 0.8539], ["O", 0.2341, 0.2705, 0.8525], ["O", 0.7629, 0.9643, 0.7861], ["O", 0.22, 0.8757, 0.8888], ["O", 0.4962, 0.4805, 0.9635], ["N", 0.8635, 0.2167, 0.9554], ["O", 0.8429, 0.6556, 0.6392], ["O", 0.6546, 0.1658, 0.806], ["Al", 0.708, 0.538, 0.7266], ["Al", 0.2113, 0.8009, 0.704], ["Al", 0.0516, 0.8293, 0.8755], ["In", 0.9673, 0.6657, 0.8149], ["O", 0.9708, 0.8621, 0.906], ["O", 0.3064, 0.7281, 0.7182], ["O", 0.2707, 0.3514, 0.8011], ["In", 0.4004, 0.0565, 0.8684], ["O", 0.9474, 0.3749, 0.6783], ["In", 0.6432, 0.9836, 0.7118], ["In", 0.4848, 0.8089, 0.9413], ["In", 0.1607, 0.9841, 0.9326], ["O", 0.3488, 0.1473, 0.9592], ["O", 0.7345, 0.9605, 0.9068], ["O", 0.61, 0.1007, 0.7411], ["Al", 0.2838, 0.9948, 0.7911], ["O", 0.0302, 0.0962, 0.8115], ["O", 0.1641, 0.8144, 0.9571], ["O", 0.1649, 0.3237, 0.961], ["O", 0.6586, 0.8296, 0.9624], ["N", 0.3115, 0.1537, 0.6418], ["Al", 0.8513, 0.3795, 0.9466], ["In", 0.5897, 0.9916, 0.7801], ["In", 0.1594, 0.4935, 0.6586], ["In", 0.3355, 0.3372, 0.6657], ["O", 0.8264, 0.7557, 0.8116], ["O", 0.8234, 0.3693, 0.9085], ["O", 0.5604, 0.593, 0.7865], ["Al", 0.0163, 0.1904, 0.9429], ["N", 0.3047, 0.6456, 0.9599], ["O", 0.8057, 0.653, 0.961], ["O", 0.5843, 0.8238, 0.7432], ["O", 0.8238, 0.1654, 0.6374], ["Al", 0.9045, 0.9333, 0.8264], ["O", 0.7928, 0.3473, 0.7586], ["O", 0.6924, 0.8147, 0.6363], ["O", 0.6668, 0.186, 0.69], ["O", 0.9986, 0.5183, 0.9626], ["Al", 0.9627, 0.4985, 0.7036], ["In", 0.187, 0.3989, 0.7296], ["O", 0.0785, 0.9881, 0.6883], ["N", 0.2885, 0.4754, 0.6899], ["O", 0.6295, 0.2363, 0.8611], ["O", 0.0078, 0.0107, 0.6345], ["O", 0.0586, 0.6629, 0.6851], ["O", 0.5332, 0.1224, 0.9101], ["O", 0.1739, 0.3392, 0.6367], ["O", 0.6736, 0.3106, 0.6402], ["O", 0.0552, 0.5986, 0.7838], ["In", 0.2566, 0.7105, 0.8744], ["O", 0.0095, 0.3203, 0.7852], ["O", 0.0204, 0.5388, 0.634], ["O", 0.3065, 0.5637, 0.7611], ["O", 0.099, 0.8654, 0.7885], ["O", 0.5027, 0.49, 0.6388], ["In", 0.3362, 0.4894, 0.9409], ["In", 0.6874, 0.0988, 0.9289], ["In", 0.9676, 0.1203, 0.7729], ["In", 0.8143, 0.8263, 0.9375], ["O", 0.3286, 0.9188, 0.6791], ["O", 0.5011, 0.3565, 0.8147], ["Al", 0.2431, 0.2696, 0.8894], ["In", 0.6684, 0.6432, 0.662], ["In", 0.4596, 0.6596, 0.7117], ["O", 0.5374, 0.8356, 0.681], ["O", 0.9421, 0.9259, 0.7461], ["O", 0.3162, 0.0831, 0.8246], ["N", 0.0608, 0.2301, 0.9034], ["Al", 0.1494, 0.6515, 0.9452], ["O", 0.7868, 0.4503, 0.8165], ["O", 0.5251, 0.995, 0.9601], ["O", 0.8363, 0.0112, 0.6972], ["O", 0.3215, 0.6925, 0.6385], ["O", 0.6504, 0.6391, 0.9188], ["O", 0.7892, 0.9595, 0.8489], ["O", 0.4376, 0.7421, 0.9006], ["Al", 0.0052, 0.6746, 0.6498], ["O", 0.0272, 0.6839, 0.8559], ["O", 0.5612, 0.6537, 0.8578], ["Al", 0.4184, 0.8489, 0.6585], ["In", 0.9322, 0.0316, 0.8831], ["O", 0.3736, 0.4426, 0.9005], ["Al", 0.3858, 0.4761, 0.7772], ["Al", 0.0033, 0.8093, 0.7559], ["O", 0.7902, 0.4562, 0.7081], ["Al", 0.6506, 0.5119, 0.9448], ["N", 0.9989, 0.0178, 0.9552], ["Al", 0.3994, 0.249, 0.7366], ["Al", 0.6707, 0.3561, 0.8891], ["O", 0.0532, 0.1859, 0.7322], ["Al", 0.7867, 0.2726, 0.6604], ["O", 0.1259, 0.5877, 0.9103], ["Al", 0.4436, 0.2006, 0.927], ["O", 0.3718, 0.8949, 0.7846], ["In", 0.1044, 0.3363, 0.8267], ["O", 0.6572, 0.4909, 0.8704], ["O", 0.5744, 0.3741, 0.9183], ["O", 0.1287, 0.843, 0.6371], ["In", 0.5927, 0.8536, 0.8685], ["O", 0.0433, 0.4758, 0.7333], ["O", 0.8267, 0.6576, 0.7528], ["In", 0.7184, 0.772, 0.7672], ["O", 0.5871, 0.3577, 0.7413], ["In", 0.64, 0.5635, 0.8284], ["In", 0.0158, 0.3975, 0.8862], ["In", 0.4714, 0.1422, 0.6661], ["Al", 0.3191, 0.2474, 0.8228], ["Al", 0.6907, 0.2781, 0.7269], ["O", 0.015, 0.9365, 0.8541], ["O", 0.9087, 0.2924, 0.8475], ["O", 0.1745, 0.5101, 0.8556], ["Al", 0.9655, 0.4322, 0.7684], ["O", 0.3588, 0.1324, 0.7653], ["N", 0.2986, 0.1456, 0.9012], ["Al", 0.9878, 0.0246, 0.7139], ["O", 0.399, 0.2289, 0.6988], ["O", 0.7009, 0.3734, 0.962], ["In", 0.6191, 0.3156, 0.7862], ["Al", 0.142, 0.0005, 0.6538], ["O", 0.1319, 0.8097, 0.7349], ["O", 0.5049, 0.9996, 0.6372], ["Al", 0.5547, 0.5533, 0.8883]]}, "structure_after_r2scan": {"lattice_angstrom": [[9.567, 5.524, 0.0], [-9.567, 5.524, 0.0], [0.0, 0.0, 46.88]], "sites_fractional": [["Ga", 0.0012, 0.5039, 0.5956], ["Ga", 0.1652, 0.8372, 0.5975], ["Ga", 0.0007, 0.002, 0.5956], ["Ga", 0.1664, 0.3321, 0.5982], ["Ga", 0.3327, 0.6711, 0.5991], ["Ga", 0.3312, 0.1671, 0.6014], ["Ga", 0.4969, 0.497, 0.5998], ["Ga", 0.6669, 0.8289, 0.5979], ["Ga", 0.5016, 0.0021, 0.5983], ["Ga", 0.6661, 0.3319, 0.6011], ["Ga", 0.8314, 0.6655, 0.5987], ["Ga", 0.8312, 0.1689, 0.5977], ["N", 0.1692, 0.6728, 0.5839], ["N", 0.3332, 0.0019, 0.5854], ["N", 0.1691, 0.1685, 0.584], ["N", 0.3337, 0.5039, 0.5856], ["N", 0.502, 0.834, 0.5854], ["N", 0.4994, 0.3311, 0.5864], ["N", 0.6647, 0.6618, 0.585], ["N", 0.8313, 0.0012, 0.5848], ["N", 0.6659, 0.1684, 0.5846], ["N", 0.8297, 0.4983, 0.585], ["N", 0.996, 0.8315, 0.5839], ["N", 0.9995, 0.3344, 0.5847], ["Ga", 0.1679, 0.6682, 0.5427], ["Ga", 0.3334, 0.001, 0.5436], ["Ga", 0.1683, 0.1676, 0.5429], ["Ga", 0.3339, 0.501, 0.5437], ["Ga", 0.5, 0.8334, 0.5434], ["Ga", 0.4999, 0.3326, 0.5443], ["Ga", 0.6663, 0.6654, 0.5433], ["Ga", 0.8327, 0.0003, 0.543], ["Ga", 0.6664, 0.1674, 0.5432], ["Ga", 0.8316, 0.4992, 0.5433], ["Ga", 0.9992, 0.8324, 0.5426], ["Ga", 0.0002, 0.3331, 0.543], ["N", 0.0, 0.5, 0.5294], ["N", 0.1667, 0.8333, 0.5294], ["N", 0.0, 0.0, 0.5294], ["N", 0.1667, 0.3333, 0.5294], ["N", 0.3333, 0.6667, 0.5294], ["N", 0.3333, 0.1667, 0.5294], ["N", 0.5, 0.5, 0.5294], ["N", 0.6667, 0.8333, 0.5294], ["N", 0.5, 0.0, 0.5294], ["N", 0.6667, 0.3333, 0.5294], ["N", 0.8333, 0.6667, 0.5294], ["N", 0.8333, 0.1667, 0.5294], ["Ga", 0.0, 0.5, 0.4877], ["Ga", 0.1667, 0.8333, 0.4877], ["Ga", 0.0, 0.0, 0.4877], ["Ga", 0.1667, 0.3333, 0.4877], ["Ga", 0.3333, 0.6667, 0.4877], ["Ga", 0.3333, 0.1667, 0.4877], ["Ga", 0.5, 0.5, 0.4877], ["Ga", 0.6667, 0.8333, 0.4877], ["Ga", 0.5, 0.0, 0.4877], ["Ga", 0.6667, 0.3333, 0.4877], ["Ga", 0.8333, 0.6667, 0.4877], ["Ga", 0.8333, 0.1667, 0.4877], ["N", 0.1667, 0.6667, 0.474], ["N", 0.3333, 1.0, 0.474], ["N", 0.1667, 0.1667, 0.474], ["N", 0.3333, 0.5, 0.474], ["N", 0.5, 0.8333, 0.474], ["N", 0.5, 0.3333, 0.474], ["N", 0.6667, 0.6667, 0.474], ["N", 0.8333, 1.0, 0.474], ["N", 0.6667, 0.1667, 0.474], ["N", 0.8333, 0.5, 0.474], ["N", 0.0, 0.8333, 0.474], ["N", 1.0, 0.3333, 0.474], ["Ga", 0.1667, 0.6667, 0.4323], ["Ga", 0.3333, 1.0, 0.4323], ["Ga", 0.1667, 0.1667, 0.4323], ["Ga", 0.3333, 0.5, 0.4323], ["Ga", 0.5, 0.8333, 0.4323], ["Ga", 0.5, 0.3333, 0.4323], ["Ga", 0.6667, 0.6667, 0.4323], ["Ga", 0.8333, 1.0, 0.4323], ["Ga", 0.6667, 0.1667, 0.4323], ["Ga", 0.8333, 0.5, 0.4323], ["Ga", 0.0, 0.8333, 0.4323], ["Ga", 1.0, 0.3333, 0.4323], ["N", 0.0, 0.5, 0.4186], ["N", 0.1667, 0.8333, 0.4186], ["N", 0.0, 0.0, 0.4186], ["N", 0.1667, 0.3333, 0.4186], ["N", 0.3333, 0.6667, 0.4186], ["N", 0.3333, 0.1667, 0.4186], ["N", 0.5, 0.5, 0.4186], ["N", 0.6667, 0.8333, 0.4186], ["N", 0.5, 0.0, 0.4186], ["N", 0.6667, 0.3333, 0.4186], ["N", 0.8333, 0.6667, 0.4186], ["N", 0.8333, 0.1667, 0.4186], ["Ga", 0.0, 0.5, 0.3769], ["Ga", 0.1667, 0.8333, 0.3769], ["Ga", 0.0, 0.0, 0.3769], ["Ga", 0.1667, 0.3333, 0.3769], ["Ga", 0.3333, 0.6667, 0.3769], ["Ga", 0.3333, 0.1667, 0.3769], ["Ga", 0.5, 0.5, 0.3769], ["Ga", 0.6667, 0.8333, 0.3769], ["Ga", 0.5, 0.0, 0.3769], ["Ga", 0.6667, 0.3333, 0.3769], ["Ga", 0.8333, 0.6667, 0.3769], ["Ga", 0.8333, 0.1667, 0.3769], ["N", 0.1667, 0.6667, 0.3632], ["N", 0.3333, 1.0, 0.3632], ["N", 0.1667, 0.1667, 0.3632], ["N", 0.3333, 0.5, 0.3632], ["N", 0.5, 0.8333, 0.3632], ["N", 0.5, 0.3333, 0.3632], ["N", 0.6667, 0.6667, 0.3632], ["N", 0.8333, 1.0, 0.3632], ["N", 0.6667, 0.1667, 0.3632], ["N", 0.8333, 0.5, 0.3632], ["N", 0.0, 0.8333, 0.3632], ["N", 1.0, 0.3333, 0.3632], ["H", 0.3333, 1.0, 0.3415], ["H", 0.1667, 0.1667, 0.3415], ["H", 0.3333, 0.5, 0.3415], ["H", 0.5, 0.8333, 0.3415], ["H", 0.6667, 0.6667, 0.3415], ["H", 0.6667, 0.1667, 0.3415], ["H", 0.8333, 0.5, 0.3415], ["H", 0.0, 0.8333, 0.3415], ["H", 1.0, 0.3333, 0.3415], ["Ga", 0.0012, 0.5022, 0.0029], ["Ga", 0.1673, 0.8328, 0.9981], ["Ga", 0.0008, 0.0027, 0.9965], ["Ga", 0.1675, 0.3311, 0.001], ["Ga", 0.3304, 0.6632, 0.0008], ["Ga", 0.338, 0.1656, 0.9981], ["Ga", 0.5009, 0.4988, 0.0025], ["Ga", 0.6658, 0.833, 0.0015], ["Ga", 0.5032, 0.9993, 0.9998], ["Ga", 0.6698, 0.3366, 0.0012], ["Ga", 0.8325, 0.6651, 0.0], ["Ga", 0.8346, 0.1708, 0.997], ["N", 0.1672, 0.6693, 0.0143], ["N", 0.3342, 0.9974, 0.0126], ["N", 0.17, 0.1644, 0.0127], ["N", 0.3328, 0.4979, 0.0143], ["N", 0.4976, 0.8306, 0.0143], ["N", 0.5009, 0.3303, 0.0141], ["N", 0.6675, 0.6668, 0.0148], ["N", 0.8352, 0.0045, 0.0124], ["N", 0.6694, 0.1685, 0.013], ["N", 0.835, 0.5023, 0.0151], ["N", 0.001, 0.8353, 0.0118], ["N", 0.0009, 0.3333, 0.0137], ["Ga", 0.1671, 0.6681, 0.0557], ["Ga", 0.3333, 0.9995, 0.0546], ["Ga", 0.1671, 0.1655, 0.0546], ["Ga", 0.333, 0.4998, 0.0558], ["Ga", 0.4997, 0.8331, 0.0555], ["Ga", 0.4996, 0.3319, 0.0555], ["Ga", 0.6672, 0.667, 0.0558], ["Ga", 0.8346, 0.0016, 0.0544], ["Ga", 0.6676, 0.1668, 0.0549], ["Ga", 0.8332, 0.5007, 0.0561], ["Ga", 0.0004, 0.8342, 0.0542], ["Ga", 0.9995, 0.3324, 0.0553], ["N", 0.0, 0.5, 0.0691], ["N", 0.1667, 0.8333, 0.0691], ["N", 0.0, 0.0, 0.0691], ["N", 0.1667, 0.3333, 0.0691], ["N", 0.3333, 0.6667, 0.0691], ["N", 0.3333, 0.1667, 0.0691], ["N", 0.5, 0.5, 0.0691], ["N", 0.6667, 0.8333, 0.0691], ["N", 0.5, 0.0, 0.0691], ["N", 0.6667, 0.3333, 0.0691], ["N", 0.8333, 0.6667, 0.0691], ["N", 0.8333, 0.1667, 0.0691], ["Ga", 0.0, 0.5, 0.1108], ["Ga", 0.1667, 0.8333, 0.1108], ["Ga", 0.0, 0.0, 0.1108], ["Ga", 0.1667, 0.3333, 0.1108], ["Ga", 0.3333, 0.6667, 0.1108], ["Ga", 0.3333, 0.1667, 0.1108], ["Ga", 0.5, 0.5, 0.1108], ["Ga", 0.6667, 0.8333, 0.1108], ["Ga", 0.5, 0.0, 0.1108], ["Ga", 0.6667, 0.3333, 0.1108], ["Ga", 0.8333, 0.6667, 0.1108], ["Ga", 0.8333, 0.1667, 0.1108], ["N", 0.1667, 0.6667, 0.1245], ["N", 0.3333, 1.0, 0.1245], ["N", 0.1667, 0.1667, 0.1245], ["N", 0.3333, 0.5, 0.1245], ["N", 0.5, 0.8333, 0.1245], ["N", 0.5, 0.3333, 0.1245], ["N", 0.6667, 0.6667, 0.1245], ["N", 0.8333, 1.0, 0.1245], ["N", 0.6667, 0.1667, 0.1245], ["N", 0.8333, 0.5, 0.1245], ["N", 0.0, 0.8333, 0.1245], ["N", 1.0, 0.3333, 0.1245], ["Ga", 0.1667, 0.6667, 0.1662], ["Ga", 0.3333, 1.0, 0.1662], ["Ga", 0.1667, 0.1667, 0.1662], ["Ga", 0.3333, 0.5, 0.1662], ["Ga", 0.5, 0.8333, 0.1662], ["Ga", 0.5, 0.3333, 0.1662], ["Ga", 0.6667, 0.6667, 0.1662], ["Ga", 0.8333, 1.0, 0.1662], ["Ga", 0.6667, 0.1667, 0.1662], ["Ga", 0.8333, 0.5, 0.1662], ["Ga", 0.0, 0.8333, 0.1662], ["Ga", 1.0, 0.3333, 0.1662], ["N", 0.0, 0.5, 0.1799], ["N", 0.1667, 0.8333, 0.1799], ["N", 0.0, 0.0, 0.1799], ["N", 0.1667, 0.3333, 0.1799], ["N", 0.3333, 0.6667, 0.1799], ["N", 0.3333, 0.1667, 0.1799], ["N", 0.5, 0.5, 0.1799], ["N", 0.6667, 0.8333, 0.1799], ["N", 0.5, 0.0, 0.1799], ["N", 0.6667, 0.3333, 0.1799], ["N", 0.8333, 0.6667, 0.1799], ["N", 0.8333, 0.1667, 0.1799], ["Ga", 0.0, 0.5, 0.2216], ["Ga", 0.1667, 0.8333, 0.2216], ["Ga", 0.0, 0.0, 0.2216], ["Ga", 0.1667, 0.3333, 0.2216], ["Ga", 0.3333, 0.6667, 0.2216], ["Ga", 0.3333, 0.1667, 0.2216], ["Ga", 0.5, 0.5, 0.2216], ["Ga", 0.6667, 0.8333, 0.2216], ["Ga", 0.5, 0.0, 0.2216], ["Ga", 0.6667, 0.3333, 0.2216], ["Ga", 0.8333, 0.6667, 0.2216], ["Ga", 0.8333, 0.1667, 0.2216], ["N", 0.1667, 0.6667, 0.2353], ["N", 0.3333, 1.0, 0.2353], ["N", 0.1667, 0.1667, 0.2353], ["N", 0.3333, 0.5, 0.2353], ["N", 0.5, 0.8333, 0.2353], ["N", 0.5, 0.3333, 0.2353], ["N", 0.6667, 0.6667, 0.2353], ["N", 0.8333, 1.0, 0.2353], ["N", 0.6667, 0.1667, 0.2353], ["N", 0.8333, 0.5, 0.2353], ["N", 0.0, 0.8333, 0.2353], ["N", 1.0, 0.3333, 0.2353], ["H", 0.3333, 1.0, 0.257], ["H", 0.1667, 0.1667, 0.257], ["H", 0.3333, 0.5, 0.257], ["H", 0.5, 0.8333, 0.257], ["H", 0.6667, 0.6667, 0.257], ["H", 0.6667, 0.1667, 0.257], ["H", 0.8333, 0.5, 0.257], ["H", 0.0, 0.8333, 0.257], ["H", 1.0, 0.3333, 0.257], ["In", 0.2414, 0.7122, 0.7612], ["In", 0.839, 0.0003, 0.655], ["Al", 0.7558, 0.2718, 0.8351], ["O", 0.3585, 0.3782, 0.7453], ["N", 0.6288, 0.6165, 0.7055], ["O", 0.4272, 0.8878, 0.8543], ["O", 0.2378, 0.269, 0.8525], ["O", 0.7558, 0.9591, 0.7854], ["O", 0.214, 0.8699, 0.8908], ["O", 0.4931, 0.476, 0.9635], ["N", 0.8631, 0.2166, 0.9553], ["O", 0.8422, 0.6557, 0.6395], ["O", 0.65, 0.1588, 0.807], ["Al", 0.704, 0.5337, 0.7271], ["Al", 0.2083, 0.7992, 0.7043], ["Al", 0.0487, 0.8261, 0.8762], ["In", 0.9647, 0.6589, 0.8156], ["O", 0.9652, 0.8569, 0.9064], ["O", 0.3021, 0.7246, 0.7182], ["O", 0.2726, 0.3492, 0.8014], ["In", 0.3945, 0.0519, 0.8696], ["O", 0.946, 0.374, 0.6787], ["In", 0.6386, 0.9817, 0.7117], ["In", 0.4828, 0.8098, 0.9414], ["In", 0.1585, 0.9804, 0.9324], ["O", 0.3488, 0.1454, 0.9592], ["O", 0.7303, 0.9589, 0.907], ["O", 0.6054, 0.0978, 0.7415], ["Al", 0.2782, 0.993, 0.791], ["O", 0.0212, 0.0912, 0.8122], ["O", 0.163, 0.8123, 0.9575], ["O", 0.1634, 0.322, 0.9611], ["O", 0.6544, 0.8236, 0.9626], ["N", 0.3108, 0.153, 0.6422], ["Al", 0.8517, 0.3801, 0.9465], ["In", 0.5829, 0.9872, 0.7802], ["In", 0.1572, 0.4915, 0.6587], ["In", 0.3337, 0.3359, 0.6657], ["O", 0.8241, 0.748, 0.813], ["O", 0.8251, 0.374, 0.9084], ["O", 0.5545, 0.5989, 0.7869], ["Al", 0.0152, 0.1875, 0.9432], ["N", 0.3043, 0.6446, 0.9603], ["O", 0.8015, 0.649, 0.9612], ["O", 0.5759, 0.8198, 0.7427], ["O", 0.8228, 0.1642, 0.6379], ["Al", 0.9025, 0.9261, 0.8271], ["O", 0.7923, 0.3417, 0.759], ["O", 0.6934, 0.8159, 0.6367], ["O", 0.6663, 0.1846, 0.6905], ["O", 0.998, 0.5177, 0.9629], ["Al", 0.9602, 0.4969, 0.704], ["In", 0.1834, 0.3955, 0.7297], ["O", 0.0771, 0.9884, 0.6885], ["N", 0.2846, 0.4715, 0.6901], ["O", 0.6322, 0.2365, 0.8624], ["O", 0.0072, 0.009, 0.6348], ["O", 0.055, 0.6615, 0.6855], ["O", 0.5208, 0.1045, 0.9109], ["O", 0.1708, 0.3367, 0.6369], ["O", 0.6731, 0.3101, 0.6405], ["O", 0.0533, 0.5962, 0.7841], ["In", 0.2495, 0.7052, 0.8745], ["O", 0.0077, 0.3167, 0.7861], ["O", 0.0196, 0.5384, 0.6342], ["O", 0.2973, 0.5587, 0.7617], ["O", 0.0931, 0.8615, 0.7892], ["O", 0.5011, 0.4911, 0.6392], ["In", 0.3342, 0.4887, 0.9409], ["In", 0.6861, 0.1003, 0.9289], ["In", 0.9606, 0.1161, 0.7734], ["In", 0.8112, 0.8231, 0.9378], ["O", 0.3281, 0.9183, 0.6798], ["O", 0.5087, 0.3612, 0.815], ["Al", 0.242, 0.2654, 0.8895], ["In", 0.6678, 0.644, 0.6624], ["In", 0.4555, 0.6563, 0.7111], ["O", 0.5351, 0.8331, 0.6809], ["O", 0.9373, 0.9215, 0.7464], ["O", 0.3179, 0.0841, 0.8245], ["N", 0.0597, 0.2253, 0.9037], ["Al", 0.1489, 0.6499, 0.9453], ["O", 0.7995, 0.4392, 0.8174], ["O", 0.5297, 0.9953, 0.9612], ["O", 0.8345, 0.0106, 0.698], ["O", 0.3199, 0.6915, 0.6388], ["O", 0.646, 0.6349, 0.9189], ["O", 0.7819, 0.9456, 0.8494], ["O", 0.4321, 0.7392, 0.901], ["Al", 0.0042, 0.674, 0.65], ["O", 0.0302, 0.6829, 0.8565], ["O", 0.5478, 0.6499, 0.8583], ["Al", 0.4162, 0.8481, 0.6587], ["In", 0.9266, 0.0283, 0.8832], ["O", 0.3712, 0.4381, 0.9009], ["Al", 0.3817, 0.4757, 0.777], ["Al", 0.9991, 0.8055, 0.7565], ["O", 0.7872, 0.453, 0.7088], ["Al", 0.6473, 0.5074, 0.9446], ["N", 0.9972, 0.015, 0.9555], ["Al", 0.3973, 0.2479, 0.7371], ["Al", 0.6772, 0.367, 0.888], ["O", 0.0524, 0.1828, 0.7331], ["Al", 0.7856, 0.2714, 0.6607], ["O", 0.1246, 0.5809, 0.9108], ["Al", 0.4429, 0.196, 0.9268], ["O", 0.3661, 0.8928, 0.7848], ["In", 0.1025, 0.3277, 0.8271], ["O", 0.6574, 0.4973, 0.8698], ["O", 0.5753, 0.3694, 0.9176], ["O", 0.1288, 0.8422, 0.6374], ["In", 0.5859, 0.8518, 0.8691], ["O", 0.0397, 0.4725, 0.7337], ["O", 0.8211, 0.6533, 0.7536], ["In", 0.7129, 0.7704, 0.7652], ["O", 0.5855, 0.3548, 0.7427], ["In", 0.631, 0.5717, 0.8281], ["In", 0.0147, 0.3909, 0.8867], ["In", 0.47, 0.1416, 0.6665], ["Al", 0.3262, 0.2499, 0.8228], ["Al", 0.6878, 0.2748, 0.7274], ["O", 0.0148, 0.9348, 0.8548], ["O", 0.905, 0.2736, 0.8493], ["O", 0.1677, 0.5045, 0.8554], ["Al", 0.965, 0.4292, 0.7691], ["O", 0.3441, 0.1255, 0.7647], ["N", 0.2973, 0.142, 0.9012], ["Al", 0.9865, 0.0231, 0.7144], ["O", 0.4014, 0.2309, 0.6993], ["O", 0.6999, 0.3711, 0.962], ["In", 0.6301, 0.3198, 0.7876], ["Al", 0.1415, 0.9997, 0.6541], ["O", 0.127, 0.806, 0.7353], ["O", 0.5026, 0.9987, 0.6374], ["Al", 0.5496, 0.5524, 0.8883]]}, "definitions": "The barrier for holes is the channel's valence edge less the insulator's, and that for electrons is the insulator's conduction edge less the channel's. By our own rule, the glass's valence edge passes over one filled level for every 20 anions, which in oxides usually puts it 0.2 to 0.7 eV under the highest, and with nitrogen can put it further. Its conduction edge passes over up to as many empty levels that are spread over fewer than ten atoms.", "notes_on_the_results": {"known_limit": "Against 12 measured cases on GaN and SiC, ten of this method's conduction edges were within about 0.8 eV, as often high as low. MgO's was about 3 eV too low, and that of an oxide of Al and Ti 1.5 eV too high. So a change in the barrier for electrons between insulators was no better than predicting none. "}, "run_times": ["r²SCAN and HSE06 on the channel's crystal (4 atoms): 11 s on 16 vCPUs (Intel Xeon).", "melt, quench and vibrations of the glass with PET-MAD, 6 runs (121 atoms): 1,070 to 2,894 s each on 4 vCPUs (AMD EPYC, Intel Xeon).", "r²SCAN relaxation of the glass in the DFT code, 6 runs (121 atoms): 257 to 461 s each on 16 vCPUs (Intel Xeon).", "levels of the glass in the DFT code, once with HSE06 and twice with dielectric-dependent PBE0, 6 runs (121 atoms): 355 to 848 s each on 16 vCPUs (Intel Xeon).", "melt and quench of the insulator on the channel with PET-MAD, 10 runs (303 atoms): 591 to 1,480 s each on 16 vCPUs (AMD EPYC, Intel Xeon).", "r²SCAN relaxation of the stack in the DFT code, 10 runs (393 atoms): 342 to 1,116 s each on 16 vCPUs (Intel Xeon)."]}